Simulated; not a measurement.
{"formula": "TbScO3", "space_group": "Pnma", "property": "the gap in a hybrid whose exact exchange follows the crystal's screening at every distance", "method": {"name": "a range-separated dielectric-dependent hybrid, starting from the crystal as relaxed in r²SCAN", "program": "dft", "run_in": "DD-RSH-CAM", "in_general": "DD-RSH-CAM (Chen et al., 2018, Phys. Rev. Materials 2, 073803) has full exact exchange at short range, and at long range a share 1/ε∞, by r²SCAN. Elements beyond Ni bring spin–orbit coupling, except beside some lanthanides. Zero-point motion is omitted. On 37 semiconductors without O or Cu, at measured cells, its mean error was 0.16 eV, and plain HSE06's 0.22. Many oxides' gaps are 0.5 to 1 eV too wide. The DFT code gives the permittivity, the screening and the levels. Our own scripts fit the range, and find the band edges, taking levels between the k-mesh's points from a like hybrid of shorter range.", "caveats": ["Our PAW files hold the 4f electrons of Tb in the core, as those of a trivalent ion, so its 4f moments and levels are left out unless a method treats that shell by name."]}, "notes": ["The DFT code calculated the crystal as relaxed in r²SCAN, with no atom moved, and made its orbitals self-consistent in the dielectric-dependent hybrid DD-RSH-CAM. Here its share of exact exchange falls from 100% at short range to 22.8% at long range, and the rest is PBE's. The share is half way down when two electrons are 0.33 Å apart.", "The 4f electrons of Tb are held in the core, so this is the gap between the other bands, and any 4f level inside it is missed. The hybrid's stated error wasn't measured on such crystals.", "The DFT code can't include spin–orbit coupling with that core."], "values": {"band_gap_by_DD-RSH-CAM_in_eV": 7.76, "excess_of_the_least_direct_gap_over_the_band_gap_by_DD-RSH-CAM_in_eV": 0.05, "electronic_permittivity_by_r²SCAN": 4.39, "inverse_range_of_the_screening_in_Å⁻¹": 1.44}, "structure": {"cell": {"a": 5.726, "b": 7.915, "c": 5.434}, "sites": [["Tb", "4c", 0.063, 0.25, 0.4802], ["Sc", "4a", 0, 0, 0], ["O", "4c", 0.4464, 0.25, 0.627], ["O", "8d", 0.1945, 0.5664, 0.6919]], "relaxed_in": "r²SCAN", "starting_structure": "a measured one from the Crystallography Open Database"}, "notes_on_the_results": {"notes": ["The share at long range is the inverse of the electronic permittivity, which by perturbation theory in r²SCAN is 4.39, the mean of the principal values 4.24, 4.46 and 4.48.", "The inverse range, μ = 1.44 Å⁻¹, is fitted to the screening, as calculated at 1030 wavevectors in the random-phase approximation on r²SCAN's bands.", "Band gap in DD-RSH-CAM, without spin–orbit coupling: 7.76 eV, indirect, from Γ to the zone-boundary point k = (0.5, 0, 0.5). The least direct gap is 7.81 eV, at Γ. Here k is in the reciprocal axes of the conventional cell."]}, "run_times": {"this_calculation": ["r²SCAN DFPT permittivity and Born charges with their ground state (20 atoms, 36 k-points, 144-point k-mesh for the field's response in a reduced basis): 74 s on 16 vCPUs (AMD EPYC).", "RPA@r²SCAN dielectric matrix at one q-point with its ground state (20 atoms, 2 k-points, 1,027 empty bands, 150 eV screening cutoff): 34 s on 16 vCPUs (AMD EPYC).", "DD-RSH-CAM single point (20 atoms, 24 k-points): 48 s on 16 vCPUs (Intel Xeon).", "DD-RSH-CAM's screened stand-in single point with band energies (20 atoms, 24 k-points, bands at 4 k-points): 56 s on 16 vCPUs (AMD EPYC).", "Together these used 57 vCPU-minutes."]}}